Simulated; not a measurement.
{"formula": "Cs2Rb2OI2", "space_group": "I4/mmm", "property": "band gap", "method": {"name": "HSE06, without phonons or spin–orbit coupling, but for the values that name the coupling", "program": "dft", "known_error": "In our tests on 150 semiconductors to which it gave 1 to 4 eV, HSE06 missed the measured gap by 0.3 eV on average, and was up to about 1 eV too narrow in ionic ones."}, "notes": ["The change that spin–orbit coupling makes to the gap is from HSE06 made self-consistent with it."], "values": {"band_gap_eV": 2.36, "gap_type": "direct", "valence_top_at": "Γ", "conduction_bottom_at": "Γ", "least_direct_gap_eV": 2.36, "band_gap_with_spin_orbit_eV": 2.36, "least_direct_gap_with_spin_orbit_eV": 2.36}, "structure": {"cell": {"a": 5.605, "c": 18.607}, "sites": [["Cs", "4e", 0, 0, 0.1482], ["Rb", "4c", 0, 0.5, 0], ["O", "2a", 0, 0, 0], ["I", "4e", 0, 0, 0.3633]], "relaxed_in": "r²SCAN+rVV10", "starting_structure": "a calculated one from the Open Quantum Materials Database"}, "ground_state": {"method": "r²SCAN+rVV10", "program": "dft", "energy_above_hull_meV_per_atom": 0, "band_gap_eV": 1.55, "band_gap_with_spin_orbit_eV": 1.55, "magnetic_order": "none"}, "run_times": {"this_property": ["HSE06 single point with band energies (7 atoms, 32 k-points, bands at 2 k-points): 19 s on 16 vCPUs (Intel Xeon).", "HSE06 single point (7 atoms, 3×3×3 k-mesh): 10 s on 16 vCPUs (Intel Xeon).", "HSE06+SOC single point (7 atoms, 3×3×3 k-mesh): 52 s on 16 vCPUs (Intel Xeon).", "Together these used 22 vCPU-minutes."]}}